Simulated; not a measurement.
{"formula": "NbNi4Zn3", "space_group": "R-3m", "property": "Bader charges", "method": {"name": "r²SCAN, with Bader's analysis of the density", "program": "our DFT code", "known_error": "In our tests on over 100 crystals, our DFT code's and VASP's mean charges of an element differed by 0.01 e in the median, and by about 0.3 e at most, in perchlorates, where our DFT code's match a calculation with all the electrons."}, "notes": ["Sites are numbered by element in the order of the structure's list, and are given only where an element's atoms differ by 0.05 e or more.", "A Bader charge is not an oxidation state: in a salt it's usually smaller, and in an alloy it also counts how the atoms share the space.", "Our own script averages the atoms' charges, and gives any maximum of the density on a bond between two like atoms of a non-metal or metalloid to those atoms.", "Electrons between the atoms, as in an electride, count as an atom's unless the density has a maximum there."], "structure": {"cell": {"a": 4.141, "c": 19.896}, "sites": [["Nb", "3a", 0, 0, 0], ["Ni", "6c", 0, 0, 0.1254], ["Ni", "6c", 0, 0, 0.3767], ["Zn", "3b", 0, 0, 0.5], ["Zn", "6c", 0, 0, 0.2497]], "relaxed_in": "r²SCAN", "starting_structure": "a calculated one from the Alexandria database"}, "values": {"mean_charges_e": {"Nb": 1.17, "Ni": -0.42, "Zn": 0.17}, "charges_of_unlike_sites_e": {"Ni1": -0.33, "Ni2": -0.5, "Zn1": 0.24, "Zn2": 0.13}, "mean_basin_volumes_Å3": {"Nb": 12.9, "Ni": 12.6, "Zn": 11.7}}, "ground_state": {"method": "r²SCAN", "program": "our DFT code", "energy_above_hull_meV_per_atom": 47, "magnetic_order": "none"}, "run_times": {"this_property": ["Our DFT code, r²SCAN single point with Bader charges (8 atoms, 864 k-points): 42 s on 4 vCPUs (AMD EPYC)."]}}